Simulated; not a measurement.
{"formula": "GeSiO4", "space_group": "P3_121", "property": "band gap under pressure", "method": {"name": "r²SCAN, from cells of slightly less and more volume with the shape and atoms relaxed, at 0 K", "program": "dft", "known_error": "In our tests of r²SCAN on nine mostly stiff crystals without moments, the gap's dE/d ln V was on average 1.0 eV from the measured one and its dE/dP 7 meV per GPa, though a soft crystal's error per GPa can be many times that."}, "notes": ["The remaining notes are on the crystal's structure and ground state.", "The gap in r²SCAN is typically 20 to 30% too narrow, by our tests."], "values": {"gap_slope_with_pressure_meV_per_GPa": 53.5, "gap_slope_with_log_volume_eV": -2.25, "least_direct_gap_slope_with_log_volume_eV": -2.51, "hydrostatic_bulk_modulus_GPa": 42.1}, "structure": {"cell": {"a": 4.95, "c": 11.063}, "sites": [["Ge", "3a", 0.4577, 0, "1/3"], ["Si", "3b", 0.4588, 0, "5/6"], ["O", "6c", 0.1063, 0.7015, 0.2791], ["O", "6c", 0.1254, 0.7195, 0.7867]], "relaxed_in": "r²SCAN", "starting_structure": "an ordered model of a disordered alloy, made by putting other elements into a structure from the Materials Project or the Crystallography Open Database and relaxing it with the learned potential PET-OMat"}, "ground_state": {"method": "r²SCAN", "program": "dft", "energy_above_hull_meV_per_atom": 41, "band_gap_eV": 5.27, "magnetic_order": "none"}, "notes_on_the_results": {"notes": ["With 2% less and more volume (steps of 0.02 in ln V), and the shape and atoms relaxed, the pressure changes by +0.87 and −0.81 GPa, which is a bulk modulus of 42.1 GPa. Each 1% of volume changes a by 0.39% and c by 0.21%.", "The r²SCAN gap changes by +45 meV when squeezed and by −46 meV when stretched, so dE/d ln V is −2.25 eV and dE/dP is 53.5 meV per GPa.", "The least direct gap changes by +52 meV when squeezed and by −49 meV when stretched, so its dE/d ln V is −2.51 eV and its dE/dP is 59.7 meV per GPa."]}, "run_times": {"this_property": ["r²SCAN relaxation in a fixed cell, 5 runs (18 atoms, 243 k-points): from 10 s (3 steps) to 16 s (5 steps) on 16 vCPUs (AMD EPYC), summing to 60 s.", "r²SCAN single point with band energies, 3 runs (18 atoms, 50 k-points): from 9 s (bands at 15 k-points) to 13 s (bands at 33 k-points) on 4 vCPUs (AMD EPYC), summing to 35 s.", "Together these used 18 vCPU-minutes."]}}